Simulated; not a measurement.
{"formula": "Ba3Zn5In2O11", "space_group": "F-43m", "property": "orbital make-up of the electronic states", "method": {"name": "r²SCAN, with Löwdin's projections of the states", "program": "our DFT code", "known_error": "In our tests on 61 crystals, our DFT code and VASP agreed within 0.05 eV on a centre and 1 point on a share nine times in ten, but another choice of orbitals often changes a share by 10 to 60% of itself, and typically moves a centre by 0.1 eV, or by 0.3 for an early metal's d and 0.7 for a metal's p."}, "notes": ["Our DFT code projects the states on free atoms' orbitals, made orthogonal by Löwdin's method, and our own script averages over energy, so counts and shares are approximate.", "A shell's centre is the mean energy of the middle 80% of its filled states, over all its element's atoms, and its marks are the means around their 10% and 90% points. Its count includes its share of the bonds, so a formally empty shell has one too.", "What a shell has below the lowest energy that is counted, as in the 2s bands of N, O and F, is left out, so its count can be short.", "In our tests against measurement (in arXiv:1505.05245 and arXiv:2007.11150), r²SCAN put the d states of Zn and Cd 1.6 to 3.2 eV too high.", "Energies are from the valence-band top, and states are counted down to −12 eV, or −17 for Ba 5p, Zn 3d and In 5s. A shell may have gaps between its marks, so its centre is a mean and needn't be a level. Weight in a distant band can pull a mark far out, and the centre too.", "The shares of the highest filled and the lowest empty state are means over any states that are degenerate with them. Those within 0.3 eV can differ, since a flatter band nearby can outweigh that state.", "The empty d shell of Ba is projected on for the shares, and not for the counts.", "The d shell of Ba is wide enough to take in part of the neighbours' states, so its weight in the filled states can be too high.", "These states are calculated without spin–orbit coupling, which would split Ba 5p and In 5p.", "The remaining notes are on the crystal's structure and ground state.", "The gap of an oxide of Zn, Cd, In or tetravalent Sn in r²SCAN is often half the real one."], "caution": "Some of these results are doubtful; see the notes after them.", "values": {"filled_shells": {"Ba 5p": {"electrons_per_atom": 5.9, "centre_eV": -11.28, "lower_mark_eV": -11.6, "upper_mark_eV": -10.7}, "Zn 3d": {"electrons_per_atom": 9.9, "centre_eV": -4.56, "lower_mark_eV": -5.5, "upper_mark_eV": -2.1}, "In 5s": {"electrons_per_atom": 0.6, "centre_eV": -4.6, "lower_mark_eV": -5.9, "upper_mark_eV": -2.8}, "In 5p": {"electrons_per_atom": 0.7, "centre_eV": -3.0, "lower_mark_eV": -5.6, "upper_mark_eV": -1.3}, "O 2p": {"electrons_per_atom": 5.3, "centre_eV": -2.12, "lower_mark_eV": -5.2, "upper_mark_eV": -0.5}}, "shares_within_0.3_eV_of_the_valence_band_top_percent": {"O 2p": 80, "Zn 3d": 16, "the rest": 3}, "shares_within_0.3_eV_of_the_conduction_band_bottom_percent": {"O 2p": 10, "In 5s": 10, "Ba 5d": 2, "the rest": 77}, "shares_of_the_highest_filled_state_percent": {"O 2p": 78, "Zn 3d": 20, "the rest": 2}, "shares_of_the_lowest_empty_state_percent": {"In 5s": 10, "O 2p": 6, "Ba 5d": 2, "the rest": 82}}, "structure": {"cell": {"a": 13.357}, "sites": [["Ba", "24f", 0.2061, 0, 0], ["Zn", "16e", 0.4169, 0.4169, 0.4169], ["Zn", "24g", 0.0818, 0.25, 0.25], ["In", "16e", 0.6651, 0.6651, 0.6651], ["O", "4a", 0, 0, 0], ["O", "4b", 0.5, 0.5, 0.5], ["O", "16e", 0.1584, 0.1584, 0.1584], ["O", "16e", 0.8315, 0.8315, 0.8315], ["O", "48h", 0.1656, 0.1656, 0.5024]], "relaxed_in": "r²SCAN", "starting_structure": "a measured one from the Crystallography Open Database"}, "ground_state": {"method": "r²SCAN", "program": "our DFT code", "energy_above_hull_meV_per_atom": 0, "magnetic_order": "none"}, "notes_on_the_results": {"notes": ["The highest energy at which Ba 5p holds most of the states is −10.98 eV, and the next band begins 4.90 eV above that.", "The rest of the states lies in shells that aren't named, such as most elements' outer s, or in no orbital, as between the atoms. At the conduction-band bottom it is so large that the named shells are a poor description. Most metals' empty p shells aren't projected on, so their neighbours' counts and shares take in part of that weight."]}, "run_times": {"this_property": ["Our DFT code, r²SCAN single point with density of states, 2 runs (42 atoms, 4×4×4 k-mesh, 8×8×8 k-mesh for the density of states): 83 to 93 s each on 16 vCPUs (AMD EPYC).", "Of these, the runs added for the analysis of the shells (methods run: r²SCAN) used 22 vCPU-minutes.", "Of these, the runs added for the analysis of the band edges (methods run: r²SCAN) used 25 vCPU-minutes.", "A calculation may also rest on runs that weren't added for it."]}}